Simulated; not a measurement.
{"formula": "ScPdAgAu", "space_group": "I-4m2", "property": "optical response and colour of a metal", "method": {"name": "r²SCAN", "program": "dft", "known_error": "In our tests on 21 metals, its reflectance near 633 nm missed the measured one by 4 percentage points in the median, but by 19 to 28 in copper, TiN and AuAl₂, and in an earlier test by 38 in VN."}, "notes": ["The spectrum is that of independent particles, without local fields or spin–orbit coupling. The free electrons' damping isn't calculated, but taken as 0.1 eV. The transitions between bands are smeared by 0.1 eV, and their lifetimes, which would smooth peaks and dips, are left out.", "A reflectance is a flat surface's at normal incidence, and the colour is that of its mirror reflection in daylight. They and ε are means over polarisations. The film is free-standing and has that mean ε, and the sunlight is AM1.5G. The sphere is far smaller than the wavelength, and a value for a range is a mean over photon energy. The dip is the lowest clear local minimum from 390 to 750 nm, and its place is only rough.", "r²SCAN puts the filled d bands of Ag and Au too high, so any transitions from them begin too low, in a true metal by some tenths of an eV.", "The lowest plasmon is taken as the first energy at which ε₁ rises through zero with an ε₂ under 2, or under 5 if that zero is sharp. The strongest peak of energy loss can lie far higher. Over 8 eV ε₁ often grazes zero, so the plasmon can be many eV wide, and another zero could have counted. Its energy hasn't been tested against measurement."], "structure": {"cell": {"a": 4.072, "c": 8.201}, "sites": [["Sc", "2a", 0, 0, 0], ["Pd", "2c", 0, 0.5, 0.25], ["Ag", "2b", 0, 0, 0.5], ["Au", "2d", 0, 0.5, 0.75]], "relaxed_in": "r²SCAN", "starting_structure": "a calculated one from the Alexandria database"}, "values": {"unscreened_plasma_energy_of_free_electrons_eV": 4.49, "least_unscreened_plasma_energy_over_polarisations_eV": 4.32, "polarisation_of_plasmon_and_onset": "none, as they are those of the mean ε", "lowest_plasmon_eV": 10.1, "interband_onset_eV": null, "reflectance_percent": {"450 nm": 52, "550 nm": 47, "633 nm": 49, "650 nm": 50}, "permittivity_at_633_nm": {"ε1": 2.7, "ε2": 17}, "dip_in_reflectance": {"wavelength_nm": 550, "reflectance_percent": 47}, "interband_ε2": {"0.5 eV": 14, "0.75 eV": 20, "1 eV": 22, "1.25 eV": 32, "1.5 eV": 24, "2 eV": 16, "3 eV": 15, "5 eV": 7.6}, "colour_CIELAB": {"L*": 75, "a*": 1, "b*": -3, "C*": 3}, "sunlight_absorbed_by_an_opaque_piece_percent": 46, "daylight_through_a_10_nm_film_percent": 27, "width_of_hyperbolic_range_eV": 0.0, "absorption_of_a_small_sphere_in_water_um2_per_um3": {"400 to 700 nm": 13, "700 to 1350 nm": 5.7}, "mean_interband_ε2_from_800_to_2500_nm": 24}, "ground_state": {"method": "r²SCAN", "program": "dft", "energy_above_hull_meV_per_atom": 62, "magnetic_order": "none"}, "notes_on_the_results": {"notes": ["The free electrons' plasma energy is 4.49 eV (4.3 across c and 4.8 along c). The mean ε₁ first rises through zero at 0.82 eV, but with an ε₂ of 24 that is too damped to count as a plasmon. The lowest zero that is sharp, or has little loss, is the plasmon at 10.10 eV.", "Up to 8 eV, the mean ε₂ of the transitions between bands has local peaks of 34 at 1.3 eV, 20 at 2.5 eV and 19 at 3.4 eV. It is already over 1 at 0.3 eV, the lowest energy that is looked at, so no onset is given. A clear window, in which it stays under 1 just above the plasmon, is looked for only where the plasmon lies under 5 eV.", "At 633 nm, by axis, ε is −1.4 + 19i across c and 11 + 12i along c. Depending on the polarisation, it reflects 54% across c and 40% along c, a contrast of 14 points.", "The absorption of a small sphere of it in water has no strong, clear peak between 0.5 and 5 eV, but rises to 71 μm² per μm³ by 5 eV. The sphere's plasmon needs ε₁ near −3.5 and a small ε₂.", "From 2.49 eV to 3.48 eV, ε₁ is negative for one polarisation and positive for another, and that is the widest of several such stretches. But to count as hyperbolic it has to be larger in size than ε₂ in both, and no such range is 0.05 eV wide. Within that stretch it comes nearest at 2.72 eV, where ε is −3.1 + 16i across c and 7.0 + 19i along c."]}, "run_times": {"this_property": ["r²SCAN single point with independent-particle optics (4 atoms, 864 k-points, 65 bands, k·p interpolation between the k-points): 37 s on 4 vCPUs (AMD EPYC)."]}}